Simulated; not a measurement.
{"material": "amorphous C₃₇N₂₈Si₂₄H₁₁ at 2.268 g/cm³", "family": "covalent amorphous films", "design": {"base": "C", "second": "Si", "second_percent": 24, "third": "N", "third_percent": 28, "fourth": "H", "fourth_percent": 11, "packing": 76}, "nominal_atomic_percent": {"C": 37.0, "H": 11.0, "N": 28.0, "Si": 24.0}, "method": "One cell of this glass, which learned potentials quenched from the melt and DFT then relaxed. One cell's values scatter about the glass's. Springs hindered gas molecules from forming while it was hot, and where there is Si they also hinder any O from bonding to C or H. The density is an input. So fast a quench leaves far more dangling bonds than a real film has, and the composition may really crystallise or unmix. VASP then calculated the cells in r²SCAN+rVV10 at one k-point, without spin. A cell counts as relaxed if no force is over 0.15 eV/Å. A learned potential proposes how the ions follow a strain or a field, and directions in which it slides are pinned. That can leave one cell's modulus a fifth too high. The moduli are Voigt's averages, an upper bound. Neighbours are counted within 0.4 Å of the sum of their covalent radii but not across four-membered rings, and their means are over the atoms other than hydrogen. The mean bond length averages each kind of bond's median, and leaves out bonds to hydrogen. The formation energy is from the elements' crystals and molecules, whose runs had their own cutoff and k-meshes, with no correction. The electrons' responses are plain r²SCAN's. The spectrum is of independent electrons on a finer mesh, with the empty bands raised by HSE06's shift. The index is at 633 nm, from ε∞ in a finite field, with that spectrum's dispersion. A defect's absorption can pull a cell's index below √ε∞.", "check_against_measurements": {"summary": "Against measurements on deposited films, at their measured densities, this method's mean error, and its root-mean-square error in a change, were: Young's modulus 15% high and 31% (9 cases, and 4 with no value); index 31% high and 76% (10 cases, and 7 with no value); dielectric constant κ 4% low and 23% (13 cases, and 1 with no value). Over amorphous materials of all sorts, they were 1% high and 2% for 50 bond lengths, and 1% high and 13% for 53 coordination numbers. The index did no better than predicting no change. No formation energy or thermal conductivity was compared.", "properties": {"Young's modulus": {"bar": "missed, with an error in a change of 31%, against a bar of 22% and 143% for predicting no change", "least_change_taken_as_resolved": "37%"}, "dielectric constant κ": {"bar": "missed, with an error in a change of 23%, against a bar of 15% and 40% for predicting no change", "least_change_taken_as_resolved": "27%"}, "mean bond length": {"bar": "missed, with an error in a change of 2.7% among films, against a bar of 2% and 22% for predicting no change", "least_change_taken_as_resolved": "4%"}, "mean coordination number": {"bar": "missed, with an error in a change of 13% (15% among films), against a bar of 10% and 69% for predicting no change", "least_change_taken_as_resolved": "17%"}}, "failed": {"refractive index": "an error in a change of 76%, against a bar of 3.5% and 18% for predicting no change"}}, "atoms_in_the_cell": {"C": 39, "H": 12, "N": 30, "Si": 25}, "density_g_per_cm3": 2.268, "youngs_modulus_gpa": 153.971, "mean_coordination": 3.234, "mean_bond_length_angstrom": 1.668, "formation_energy_ev_per_atom": -0.235, "pressure_gpa": -0.935, "bulk_modulus_gpa": 110.169, "shear_modulus_gpa": 60.759, "failures": [], "structure_from_the_learned_potential": {"cubic_cell_side_angstrom": 10.548, "positions_angstrom": {"C": [[7.201, 8.166, 9.065], [6.094, 5.378, 2.927], [6.321, 2.983, 2.601], [10.055, 9.053, 9.746], [10.129, 3.668, 5.003], [5.494, 6.716, 4.769], [0.526, 7.983, 6.521], [6.069, 2.152, 0.277], [9.504, 7.791, 9.667], [5.981, 4.532, 0.685], [6.741, 2.983, 4.025], [10.411, 3.044, 6.085], [0.557, 0.872, 6.886], [3.23, 2.379, 5.358], [5.713, 3.44, 10.41], [1.508, 6.436, 9.579], [6.302, 1.913, 1.663], [0.523, 0.023, 8.145], [6.623, 6.905, 1.183], [6.167, 7.644, 3.615], [5.864, 5.287, 4.303], [1.662, 9.962, 8.475], [1.115, 6.669, 7.008], [6.141, 4.019, 4.858], [6.448, 5.841, 0.193], [9.828, 10.025, 8.702], [8.545, 10.197, 8.28], [10.481, 2.233, 7.13], [6.424, 10.516, 9.488], [10.04, 2.577, 8.509], [5.149, 9.842, 9.884], [6.747, 1.274, 9.811], [1.364, 6.485, 8.295], [6.307, 6.704, 2.491], [3.086, 2.972, 4.166], [6.113, 4.284, 2.063], [8.307, 7.276, 9.144], [7.374, 9.572, 8.905], [7.032, 0.641, 1.911]], "H": [[1.205, 2.866, 0.373], [1.833, 0.443, 1.157], [10.412, 0.337, 6.215], [5.39, 3.588, 9.394], [10.282, 8.293, 7.2], [1.337, 5.858, 6.319], [4.398, 6.787, 4.662], [1.298, 8.747, 6.618], [8.305, 0.374, 7.5], [6.969, 7.883, 0.867], [0.167, 2.071, 9.2], [10.147, 3.655, 8.642]], "N": [[5.108, 0.928, 7.024], [0.912, 3.375, 1.199], [9.761, 6.507, 4.508], [4.97, 8.57, 7.117], [3.221, 4.945, 0.712], [9.294, 9.31, 4.39], [1.465, 8.17, 3.832], [3.15, 10.059, 5.596], [9.191, 1.521, 3.302], [8.938, 2.455, 0.523], [7.656, 4.037, 8.849], [4.215, 7.22, 9.507], [6.709, 10.094, 2.442], [7.669, 7.774, 6.027], [9.939, 10.35, 1.785], [6.051, 9.82, 4.941], [5.924, 3.651, 6.253], [4.636, 9.926, 0.497], [1.875, 9.991, 0.997], [6.026, 6.036, 7.716], [2.953, 7.545, 1.423], [1.221, 0.3, 4.144], [9.523, 5.193, 0.128], [2.713, 9.434, 8.591], [2.98, 3.4, 3.067], [3.793, 9.599, 3.002], [0.27, 7.622, 1.408], [1.273, 5.504, 2.865], [8.221, 4.976, 6.345], [9.242, 4.235, 2.72]], "Si": [[10.504, 6.612, 0.043], [5.458, 9.364, 3.379], [4.246, 8.707, 8.667], [9.801, 3.816, 1.153], [8.101, 5.464, 9.756], [10.374, 5.052, 3.743], [7.537, 8.837, 4.64], [5.992, 7.288, 6.499], [10.523, 8.053, 4.746], [8.838, 1.108, 1.631], [4.841, 10.059, 6.182], [2.456, 9.579, 4.087], [4.872, 2.286, 6.187], [3.343, 9.224, 1.369], [8.679, 3.015, 3.896], [5.84, 6.793, 9.253], [3.083, 6.451, 0.057], [2.19, 4.353, 1.837], [6.957, 4.597, 7.335], [10.124, 0.094, 3.518], [2.059, 0.897, 5.608], [1.57, 7.164, 2.433], [8.295, 2.447, 9.414], [8.574, 6.377, 5.715], [0.309, 9.28, 0.842]]}}, "structure_relaxed_by_dft": {"cubic_cell_side_angstrom": 10.548, "positions_angstrom": {"C": [[7.196, 8.164, 9.102], [6.16, 5.368, 2.934], [6.184, 2.935, 2.631], [10.075, 9.055, 9.736], [10.12, 3.645, 5.023], [5.532, 6.745, 4.748], [0.542, 7.968, 6.515], [5.999, 2.155, 0.283], [9.488, 7.815, 9.658], [5.966, 4.523, 0.706], [6.491, 2.885, 4.111], [10.416, 3.096, 6.154], [0.569, 0.922, 6.867], [3.371, 2.317, 5.223], [5.652, 3.447, 10.422], [1.477, 6.443, 9.597], [6.214, 1.885, 1.671], [0.508, 0.008, 8.073], [6.621, 6.908, 1.18], [6.218, 7.649, 3.599], [5.954, 5.335, 4.32], [1.676, 9.997, 8.438], [1.053, 6.626, 7.025], [6.135, 4.09, 4.9], [6.433, 5.832, 0.199], [9.88, 9.963, 8.633], [8.532, 10.191, 8.316], [10.499, 2.282, 7.184], [6.412, 10.539, 9.498], [10.033, 2.541, 8.582], [5.139, 9.861, 9.86], [6.706, 1.295, 9.817], [1.318, 6.47, 8.306], [6.356, 6.698, 2.487], [3.147, 2.852, 4.028], [6.114, 4.254, 2.084], [8.301, 7.289, 9.148], [7.384, 9.588, 8.928], [6.994, 0.635, 1.882]], "H": [[1.127, 2.832, 0.379], [1.833, 0.461, 1.197], [10.419, 0.43, 6.17], [5.336, 3.608, 9.401], [10.266, 8.306, 7.147], [1.143, 5.769, 6.356], [4.434, 6.794, 4.623], [1.333, 8.716, 6.611], [8.292, 0.52, 7.709], [6.945, 7.893, 0.857], [0.119, 1.954, 9.254], [10.217, 3.599, 8.82]], "N": [[5.274, 0.956, 6.901], [0.866, 3.395, 1.184], [9.763, 6.506, 4.492], [5.021, 8.596, 7.108], [3.21, 4.957, 0.701], [9.313, 9.293, 4.379], [1.483, 8.154, 3.83], [3.196, 10.058, 5.591], [9.126, 1.5, 3.346], [8.883, 2.475, 0.564], [7.638, 4.046, 8.871], [4.191, 7.239, 9.479], [6.7, 10.057, 2.372], [7.694, 7.773, 6.037], [9.927, 10.38, 1.787], [6.105, 9.801, 4.891], [5.969, 3.718, 6.25], [4.632, 9.883, 0.477], [1.872, 10.01, 1.007], [6.045, 6.069, 7.717], [2.944, 7.539, 1.416], [1.229, 0.273, 4.157], [9.474, 5.215, 0.176], [2.711, 9.449, 8.573], [2.988, 3.24, 2.905], [3.8, 9.571, 2.999], [0.264, 7.639, 1.413], [1.271, 5.481, 2.846], [8.317, 5.011, 6.461], [9.196, 4.226, 2.766]], "Si": [[10.494, 6.602, 0.074], [5.471, 9.344, 3.342], [4.254, 8.728, 8.636], [9.757, 3.827, 1.191], [8.068, 5.46, 9.788], [10.387, 5.03, 3.769], [7.564, 8.799, 4.613], [6.014, 7.309, 6.482], [10.544, 8.046, 4.74], [8.794, 1.114, 1.66], [4.913, 10.077, 6.136], [2.474, 9.561, 4.099], [5.195, 2.196, 5.822], [3.335, 9.216, 1.368], [8.651, 3.015, 3.957], [5.804, 6.776, 9.259], [3.062, 6.459, 0.042], [2.185, 4.321, 1.815], [6.981, 4.632, 7.35], [10.124, 0.1, 3.54], [2.125, 0.927, 5.584], [1.579, 7.146, 2.435], [8.281, 2.485, 9.446], [8.597, 6.375, 5.719], [0.312, 9.302, 0.871]]}}, "run_times": ["melt and quenches on learned NEPs in LAMMPS, and an anneal on PET-MAD-S 1.6, 6 runs (106 to 108 atoms): 4,382 to 4,613 s each on 4 vCPUs (AMD EPYC).", "r²SCAN+rVV10 relaxation in VASP, 6 runs (106 to 108 atoms): 289 to 1,333 s each on 16 vCPUs (AMD EPYC, Intel Xeon).", "r²SCAN response to a field in VASP, 2 runs (108 atoms): 1,064 to 1,365 s each on 16 vCPUs (Intel Xeon).", "r²SCAN response to a field in VASP (again, by damped steps, as the Born charges had missed their sum rule) (108 atoms): 3,178 s on 16 vCPUs (Intel Xeon).", "r²SCAN+rVV10 force constants in VASP, 2 runs (108 atoms): 407 to 552 s each on 16 vCPUs (Intel Xeon).", "r²SCAN+rVV10 elastic constants in VASP, 6 runs (106 to 108 atoms): 615 to 847 s each on 16 vCPUs (AMD EPYC, Intel Xeon).", "HSE06 levels in VASP, 4 runs (108 atoms): 68 to 674 s each on 16 vCPUs (AMD EPYC, Intel Xeon).", "r²SCAN optical spectrum in VASP, 4 runs (108 atoms): 445 to 608 s each on 16 vCPUs (AMD EPYC, Intel Xeon).", "r²SCAN response to a field in VASP, with no result, 2 runs: 58 to 65 s each on 16 vCPUs (AMD EPYC, Intel Xeon)."]}